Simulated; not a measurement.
{"series": "surface segregation, as the dopant changes (crystal: Si; face: (001)-2×1; cover: H; strain: strained by −3.0% in its plane)", "what_changes": "the dopant", "about": "These values are gathered from the members' own records, and the series may have further members that aren't given here. A pair of members is compared in the methods that have both. The methods disagree on it if two put it in opposite orders, each by more than any stated margin, and it's otherwise too close to tell if one is within that margin. Signs are counted likewise. A percentage is null where the mean size is within the margin. Agreement between methods doesn't show that they're right.", "quantities": [{"quantity": "the segregation energy from a deep layer to the lowest site in the outermost layer of the atoms that it replaces, with any cover left in place, in eV", "methods_and_checks": ["Plane-wave PAW DFT on slabs in VASP 6.6.1, with no zero-point terms. The structures were relaxed with r²SCAN+rVV10, and any other method is a single point on those. This sort of step missed our check against measurements. Against 6 measured segregation enthalpies on Si(001) and Ge(001), r²SCAN+rVV10 was off by 0.29 eV on average (53% of their mean size), and too low in 4. On the same structures the error was 0.30 eV (53%) in HSE06-D3(BJ), 0.26 eV (47%) in rev-vdW-DF2, 0.28 eV (51%) in RPBE. Of 9 differences over 0.3 eV between those cases, r²SCAN+rVV10 had the right sign in 8, and was off by 0.39 eV (72%) on average. The references are all one laboratory's, from growth that may not have reached equilibrium, and no compound was checked. These checks, and any counts of repeated searches, are from calculations in our DFT code, another code. On our DFT code's structures for 81 cases, VASP's barriers and energies differed from that code's by a mean 0.016 eV in r²SCAN+rVV10 (1.4% of their mean size), by 0.009 eV or less in HSE06-D3(BJ) and RPBE (under 1%), and by 0.031 eV in rev-vdW-DF2 (3%). In the 38 quickest of 64 cases that were repeated whole, r²SCAN+rVV10's values differed by a median 0.013 eV (1%). But three of those searches ended with another path or site, and had values up to fourfold, or 1.5 eV, apart. RPBE has no dispersion term, so can put a state that dispersion binds, as it does a large adsorbed molecule, far too high. The methods' agreement is therefore also counted without it. "], "members": [{"member": "Al", "r²SCAN+rVV10": -0.25, "HSE06-D3(BJ)": -0.3, "rev-vdW-DF2": -0.27, "RPBE": -0.24}, {"member": "Bi", "note": "Its own record lists a doubt.", "HSE06-D3(BJ)": -0.28, "rev-vdW-DF2": -0.3, "RPBE": -0.26}, {"member": "Ga", "note": "On a finer k-mesh, r²SCAN+rVV10 gives 0.13 eV.", "r²SCAN+rVV10": 0.01, "HSE06-D3(BJ)": -0.08, "rev-vdW-DF2": -0.05, "RPBE": -0.08}, {"member": "In", "r²SCAN+rVV10": -0.55, "rev-vdW-DF2": -0.58, "RPBE": -0.63}, {"member": "N", "note": "Its own record lists a doubt.", "r²SCAN+rVV10": -0.9, "HSE06-D3(BJ)": -1.01, "rev-vdW-DF2": -0.73, "RPBE": -0.82}, {"member": "Pb", "r²SCAN+rVV10": -0.27, "HSE06-D3(BJ)": -0.18, "RPBE": -0.35}, {"member": "S", "note": "Its own record lists a doubt.", "HSE06-D3(BJ)": -0.89, "rev-vdW-DF2": -0.46, "RPBE": -0.44}, {"member": "Sb", "note": "Its own record lists a doubt.", "HSE06-D3(BJ)": 0.44, "rev-vdW-DF2": 0.28, "RPBE": 0.28}, {"member": "Sn", "r²SCAN+rVV10": -0.25, "rev-vdW-DF2": -0.28, "RPBE": -0.3}]}, {"quantity": "the segregation energy from a deep layer to the lowest site in the second outermost layer of the atoms that it replaces, with any cover left in place, in eV", "methods_and_checks": ["Plane-wave PAW DFT on slabs in VASP 6.6.1, with no zero-point terms. The structures were relaxed with r²SCAN+rVV10, and any other method is a single point on those. This sort of step missed our check against measurements. Against 6 measured segregation enthalpies on Si(001) and Ge(001), r²SCAN+rVV10 was off by 0.29 eV on average (53% of their mean size), and too low in 4. On the same structures the error was 0.30 eV (53%) in HSE06-D3(BJ), 0.26 eV (47%) in rev-vdW-DF2, 0.28 eV (51%) in RPBE. Of 9 differences over 0.3 eV between those cases, r²SCAN+rVV10 had the right sign in 8, and was off by 0.39 eV (72%) on average. The references are all one laboratory's, from growth that may not have reached equilibrium, and no compound was checked. These checks, and any counts of repeated searches, are from calculations in our DFT code, another code. On our DFT code's structures for 81 cases, VASP's barriers and energies differed from that code's by a mean 0.016 eV in r²SCAN+rVV10 (1.4% of their mean size), by 0.009 eV or less in HSE06-D3(BJ) and RPBE (under 1%), and by 0.031 eV in rev-vdW-DF2 (3%). In the 38 quickest of 64 cases that were repeated whole, r²SCAN+rVV10's values differed by a median 0.013 eV (1%). But three of those searches ended with another path or site, and had values up to fourfold, or 1.5 eV, apart. RPBE has no dispersion term, so can put a state that dispersion binds, as it does a large adsorbed molecule, far too high. The methods' agreement is therefore also counted without it. "], "members": [{"member": "Al", "r²SCAN+rVV10": -0.03, "rev-vdW-DF2": -0.04, "RPBE": -0.03}, {"member": "Bi", "note": "Its own record lists a doubt.", "HSE06-D3(BJ)": -0.11, "RPBE": -0.18}, {"member": "Ga", "note": "On a finer k-mesh, r²SCAN+rVV10 gives 0.1 eV.", "r²SCAN+rVV10": 0.05, "HSE06-D3(BJ)": 0.01, "rev-vdW-DF2": 0.02, "RPBE": 0.02}, {"member": "In", "r²SCAN+rVV10": -0.23, "rev-vdW-DF2": -0.25, "RPBE": -0.24}, {"member": "N", "note": "Its own record lists a doubt.", "HSE06-D3(BJ)": -0.75, "rev-vdW-DF2": -0.59, "RPBE": -0.58}, {"member": "Pb", "r²SCAN+rVV10": -0.28, "HSE06-D3(BJ)": -0.2, "rev-vdW-DF2": -0.3, "RPBE": -0.29}, {"member": "S", "note": "Its own record lists a doubt.", "HSE06-D3(BJ)": -0.63, "rev-vdW-DF2": -0.31, "RPBE": -0.31}, {"member": "Sb", "note": "Its own record lists a doubt.", "r²SCAN+rVV10": 0.02, "HSE06-D3(BJ)": 0.1, "rev-vdW-DF2": 0.01, "RPBE": 0.02}, {"member": "Sn", "r²SCAN+rVV10": -0.18, "HSE06-D3(BJ)": -0.13, "RPBE": -0.18}]}, {"quantity": "the segregation energy from a deep layer to a bare top site, whose covering atom goes to the gas as half a molecule, in eV", "methods_and_checks": ["Plane-wave PAW DFT on slabs in VASP 6.6.1, with no zero-point terms. The structures were relaxed with r²SCAN+rVV10, and any other method is a single point on those. This sort of step missed our check against measurements. Against 6 measured segregation enthalpies on Si(001) and Ge(001), r²SCAN+rVV10 was off by 0.29 eV on average (53% of their mean size), and too low in 4. On the same structures the error was 0.30 eV (53%) in HSE06-D3(BJ), 0.26 eV (47%) in rev-vdW-DF2, 0.28 eV (51%) in RPBE. Of 9 differences over 0.3 eV between those cases, r²SCAN+rVV10 had the right sign in 8, and was off by 0.39 eV (72%) on average. The references are all one laboratory's, from growth that may not have reached equilibrium, and no compound was checked. These checks, and any counts of repeated searches, are from calculations in our DFT code, another code. On our DFT code's structures for 81 cases, VASP's barriers and energies differed from that code's by a mean 0.016 eV in r²SCAN+rVV10 (1.4% of their mean size), by 0.009 eV or less in HSE06-D3(BJ) and RPBE (under 1%), and by 0.031 eV in rev-vdW-DF2 (3%). In the 38 quickest of 64 cases that were repeated whole, r²SCAN+rVV10's values differed by a median 0.013 eV (1%). But three of those searches ended with another path or site, and had values up to fourfold, or 1.5 eV, apart. RPBE has no dispersion term, so can put a state that dispersion binds, as it does a large adsorbed molecule, far too high. The methods' agreement is therefore also counted without it. "], "members": [{"member": "Al", "r²SCAN+rVV10": -0.1, "HSE06-D3(BJ)": -0.35, "rev-vdW-DF2": -0.07, "RPBE": -0.09}, {"member": "Bi", "note": "Its own record lists a doubt.", "r²SCAN+rVV10": -1.85, "HSE06-D3(BJ)": -1.8, "rev-vdW-DF2": -1.84, "RPBE": -1.95}, {"member": "Ga", "note": "On a finer k-mesh, r²SCAN+rVV10 gives 0.11 eV.", "r²SCAN+rVV10": -0.03, "HSE06-D3(BJ)": -0.31, "rev-vdW-DF2": -0.05, "RPBE": -0.14}, {"member": "In", "r²SCAN+rVV10": -0.52, "rev-vdW-DF2": -0.53, "RPBE": -0.61}, {"member": "N", "note": "Its own record lists a doubt.", "r²SCAN+rVV10": -1.39, "HSE06-D3(BJ)": -1.44, "rev-vdW-DF2": -1.34, "RPBE": -1.46}, {"member": "S", "note": "Its own record lists a doubt.", "r²SCAN+rVV10": -1.24, "HSE06-D3(BJ)": -1.36, "rev-vdW-DF2": -1.13, "RPBE": -1.24}, {"member": "Sb", "note": "Its own record lists a doubt.", "r²SCAN+rVV10": -1.3, "HSE06-D3(BJ)": -1.26, "rev-vdW-DF2": -1.28, "RPBE": -1.38}], "agreement": {"margin": 0.03, "all methods but RPBE": {"on_each_member's_sign": {"agree": 6, "disagree": 0, "too_close_to_tell": 1}, "on_each_pair's_order": {"agree": 19, "disagree": 1, "too_close_to_tell": 1}}, "all methods": {"on_each_member's_sign": {"agree": 6, "disagree": 0, "too_close_to_tell": 1}, "on_each_pair's_order": {"agree": 19, "disagree": 2}}, "rev-vdW-DF2 against r²SCAN+rVV10": {"on_each_member's_sign": {"agree": 6, "disagree": 0, "too_close_to_tell": 1}, "on_each_pair's_order": {"agree": 20, "disagree": 0, "too_close_to_tell": 1}, "mean_difference": 0.0271, "mean_absolute_difference_as_percent_of_the_mean_size": 3.9, "mean_absolute_difference_in_changes_between_members_as_percent_of_their_mean_size": 6.0}, "HSE06-D3(BJ) against r²SCAN+rVV10": {"on_each_member's_sign": {"agree": 5, "disagree": 0, "too_close_to_tell": 1}, "on_each_pair's_order": {"agree": 14, "disagree": 1}, "mean_difference": -0.102, "mean_absolute_difference_as_percent_of_the_mean_size": 13.4, "mean_absolute_difference_in_changes_between_members_as_percent_of_their_mean_size": 19.9}, "RPBE against r²SCAN+rVV10": {"on_each_member's_sign": {"agree": 6, "disagree": 0, "too_close_to_tell": 1}, "on_each_pair's_order": {"agree": 20, "disagree": 1}, "mean_difference": -0.0629, "mean_absolute_difference_as_percent_of_the_mean_size": 7.2, "mean_absolute_difference_in_changes_between_members_as_percent_of_their_mean_size": 6.6}}}]}